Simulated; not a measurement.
{"formula": "LaBiO2Se", "space_group": "P2_1/m", "property": "phonon spectrum", "method": {"name": "harmonic phonons by finite displacements in r²SCAN", "program": "The DFT code for the forces and phonopy 4.13 for the interpolation, with our own scripts for the force constants and sums", "known_error": "In our tests of r²SCAN on insulators without moments, the highest optical frequency at Γ, without any longitudinal shift, was typically 1.3% from the measured one (91 crystals) and the entropy at 298 K 1.2% (62), with nine in ten within about 6 and 4%, but one soft polar mode was 30% too low."}, "notes": ["The force constants are from frozen waves at 8 distinct wavevectors, on a superlattice that is at least 8 Å across.", "The LO–TO splitting is from Born charges and ε∞ found by perturbation theory with r²SCAN.", "The optical frequencies at Γ are without the shift of the longitudinal modes.", "The sums over the modes are given whether or not the crystal survives to each temperature, and leave out anharmonicity and thermal expansion.", "An instability between the calculated wavevectors could be missed, as could a weak one to a uniform strain.", "The Debye temperature is that of a Debye spectrum with the same mean frequency, and can lie far from the usual one, which rests on the sound waves.", "The dispersion's lines are in the reciprocal axes of the conventional cell, and run from Γ up to the wave that doubles the primitive cell. A point with * is interpolated, which is least sure for the lowest branches, and can make a real mode imaginary. At ζ = 0 the longitudinal modes have their shift for that direction. On a superlattice under 10 Å across, a low mode with * can be off by half or more, as one was in our test of HfVGe. Here the interpolation may well make the lowest modes too soft.", "Wavevectors q are in the reciprocal axes of the conventional cell.", "The vibrations are calculated without spin–orbit coupling, which can shift them with such heavy atoms.", "The remaining notes are on the crystal's structure and ground state.", "Without spin–orbit coupling, the gap in r²SCAN of a compound of Pb, Bi or Po can be far wider than the real one, as it is in PbTe and Bi₂Te₃.", "With spin–orbit coupling a gap in r²SCAN is usually too narrow, so it needn't be nearer the real one than the gap without."], "caution": "Some of these results are doubtful; see the notes after them.", "structure": {"cell": {"a": 6.844, "b": 4.105, "c": 7.88, "beta": 106.61}, "sites": [["La", "2e", 0.1889, 0.25, 0.4151], ["Bi", "2e", 0.1869, 0.25, 0.9308], ["O", "2e", 0.0071, 0.25, 0.6341], ["O", "2e", 0.9786, 0.25, 0.1107], ["Se", "2e", 0.5573, 0.25, 0.753]], "relaxed_in": "r²SCAN", "starting_structure": "a calculated one from the Alexandria database"}, "values": {"has_imaginary_modes": null, "highest_frequency_cm-1": 513, "optical_frequencies_at_gamma_cm-1": [60, 63, 69, 74, 80, 88, 95, 97, 106, 112, 129, 129, 157, 176, 188, 250, 273, 301, 341, 352, 357, 358, 402, 412, 414, 419, 432], "highest_longitudinal_frequency_at_gamma_cm-1": 510, "frequencies_at_zone_boundary_cm-1": {"q = (1/2, 0, 0)": [8, 36, 58, 62, 65, 71, 72, 84, 94, 95, 100, 113, 114, 129, 130, 156, 176, 200, 250, 274, 305, 342, 354, 355, 358, 415, 417, 419, 424, 512], "q = (0, 0, 1/2)": [41, 41, 43, 43, 72, 77, 80, 86, 88, 106, 112, 112, 121, 128, 130, 145, 157, 181, 266, 297, 312, 342, 370, 377, 389, 406, 412, 413, 435, 454], "q = (1/2, 0, 1/2)": [44, 50, 51, 53, 62, 64, 72, 85, 87, 95, 107, 112, 119, 128, 132, 160, 162, 173, 266, 296, 311, 337, 354, 374, 388, 389, 397, 412, 451, 464], "q = (0, 1/2, 0)": [62, 62, 77, 77, 92, 92, 94, 94, 112, 112, 114, 114, 132, 132, 160, 160, 186, 186, 259, 259, 272, 272, 320, 320, 363, 363, 435, 435, 486, 486], "q = (1/2, 1/2, 0)": [64, 64, 67, 67, 97, 97, 104, 104, 107, 107, 115, 115, 127, 127, 170, 170, 183, 183, 259, 259, 270, 270, 328, 328, 366, 366, 428, 428, 489, 489], "q = (1/2, 1/2, 1/2)": [65, 65, 70, 70, 88, 88, 105, 105, 110, 110, 119, 119, 134, 134, 162, 162, 180, 180, 273, 273, 301, 301, 311, 311, 320, 320, 453, 453, 481, 481], "q = (0, 1/2, 1/2)": [75, 75, 77, 77, 94, 94, 103, 103, 108, 108, 111, 111, 123, 123, 163, 163, 181, 181, 273, 273, 303, 303, 306, 306, 317, 317, 460, 460, 486, 486]}, "dispersion_cm-1": {"(ζ, 0, 0)": {"ζ = 0": [0, 0, 0, 60, 63, 69, 80, 81, 88, 95, 99, 106, 112, 129, 157, 167, 182, 188, 250, 273, 301, 343, 352, 357, 358, 412, 414, 419, 426, 512], "ζ = 1/4*": [5, 20, 47, 59, 63, 71, 75, 84, 89, 92, 100, 110, 112, 129, 152, 156, 178, 196, 250, 270, 305, 338, 353, 356, 360, 410, 415, 419, 430, 513], "ζ = 1/2": [8, 36, 58, 62, 65, 71, 72, 84, 94, 95, 100, 113, 114, 129, 130, 156, 176, 200, 250, 274, 305, 342, 354, 355, 358, 415, 417, 419, 424, 512]}, "(0, ζ, 0)": {"ζ = 0": [0, 0, 0, 60, 69, 74, 76, 80, 95, 97, 99, 106, 112, 129, 129, 157, 176, 188, 273, 301, 341, 351, 357, 358, 402, 412, 414, 419, 425, 432], "ζ = 1/4*": [22, 46, 62, 71, 73, 90, 92, 98, 104, 105, 108, 120, 121, 127, 146, 162, 177, 179, 276, 286, 300, 306, 326, 332, 369, 399, 428, 433, 461, 467], "ζ = 1/2": [62, 62, 77, 77, 92, 92, 94, 94, 112, 112, 114, 114, 132, 132, 160, 160, 186, 186, 259, 259, 272, 272, 320, 320, 363, 363, 435, 435, 486, 486]}, "(0, 0, ζ)": {"ζ = 0": [0, 0, 0, 60, 63, 69, 74, 80, 88, 95, 106, 112, 127, 129, 134, 157, 177, 188, 250, 301, 332, 352, 357, 358, 382, 412, 414, 419, 432, 456], "ζ = 1/4*": [22, 24, 48, 53, 58, 68, 79, 86, 88, 102, 106, 112, 119, 132, 135, 153, 165, 185, 257, 299, 327, 338, 361, 378, 382, 409, 413, 417, 433, 455], "ζ = 1/2": [41, 41, 43, 43, 72, 77, 80, 86, 88, 106, 112, 112, 121, 128, 130, 145, 157, 181, 266, 297, 312, 342, 370, 377, 389, 406, 412, 413, 435, 454]}}, "density_of_states": {"bin_width_cm-1": 40, "percent_of_modes": [2, 14, 23, 12, 9, 0, 6, 8, 8, 5, 6, 7, 2]}, "mean_frequency_cm-1": 210, "mean_frequency_by_element_cm-1": {"La": 133, "Bi": 95, "O": 356, "Se": 108}, "debye_temperature_of_the_mean_frequency_K": 402, "widest_gap_cm-1": 46, "branch_groups": [{"branches": 18, "range_cm-1": [0, 200], "kinetic_energy_percent": {"Bi": 33, "Se": 33, "La": 32}}, {"branches": 12, "range_cm-1": [246, 513], "kinetic_energy_percent": {"O": 97}}], "zero_point_energy_meV_per_atom": 39.0, "vibrational_free_energy_meV_per_atom": {"50 K": 38, "100 K": 34, "200 K": 15, "298 K": -13, "600 K": -142, "1000 K": -372}, "vibrational_entropy_J_per_K_mol_atoms": {"50 K": 4.4, "100 K": 11.8, "200 K": 23.7, "298 K": 32.2, "600 K": 48.6, "1000 K": 61.1}, "isochoric_heat_capacity_J_per_K_mol_atoms": {"50 K": 7.6, "100 K": 13.9, "200 K": 20.0, "298 K": 22.3, "600 K": 24.2, "1000 K": 24.7}, "isochoric_specific_heat_at_298_K_J_per_g_K": 0.243, "mean_on_site_force_constant_N_per_m": {"La": 175, "Bi": 148, "O": 126, "Se": 61}, "rms_displacement_along_one_axis_at_298_K_Å": null, "rms_displacement_along_one_axis_at_0_K_Å": null, "rms_displacement_by_axis_at_298_K_Å": null}, "ground_state": {"method": "r²SCAN", "program": "dft", "energy_above_hull_meV_per_atom": 48, "magnetic_order": "none"}, "notes_on_the_results": {"notes": ["No mode is imaginary at the wavevectors that were calculated. Between them the interpolation dips to 11i cm⁻¹ in a few modes, which is probably its own error. Calculated directly at q = (0, 1/8, 0), where it gave 11i, the lowest mode is 12 cm⁻¹.", "The mode of 8 cm⁻¹ at q = (1/2, 0, 0) is within the calculation's noise of zero, and so might be imaginary.", "The zone's boundary is listed only where a wave doubles the cell. The softest mode there has 39% of its kinetic energy on Bi, 32% on La and 21% on Se, and moves the atoms mostly along b.", "The displacements are unsettled and may be far off, and the sums at 50 to 200 K are less sure than the rest, since they rest on the longest waves, which the interpolation makes too soft.", "The remaining notes are on the crystal's structure and ground state.", "The crystal lies 48 meV per atom above another structure of this formula, one from our own calculations in space group Cmcm."]}, "run_times": {"this_property": ["r²SCAN single point, 22 runs (10 atoms, 96 k-points): 15 to 29 s each on 4 vCPUs (AMD EPYC), summing to 9.1 min.", "r²SCAN single point, 70 runs: from 15 s (20 atoms, 48 k-points) to 2.1 min (80 atoms, 12 k-points) on 16 vCPUs (AMD EPYC), summing to 33 min.", "r²SCAN DFPT permittivity and Born charges with their ground state (10 atoms, 72 k-points, further k-points of its own for the field's response): 33 s on 16 vCPUs (AMD EPYC).", "phonopy, phonon spectrum and thermal properties from given force constants (10 atoms): 2 s on 4 vCPUs (AMD EPYC).", "phonopy, phonon density of states from given force constants (10 atoms): 2 s on 4 vCPUs (AMD EPYC).", "phonopy, phonon dispersion from given force constants (10 atoms): 1 s on 4 vCPUs (AMD EPYC).", "Together these used 9.7 vCPU-hours."]}}